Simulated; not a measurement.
{"formula": "Ba2Nb5O9", "space_group": "P4/mmm", "property": "shifts of the vibrations at Γ with pressure", "method": {"name": "harmonic modes at Γ, from force constants by perturbation theory in r²SCAN, in cells with 2% less and more volume, with the shape and atoms relaxed", "program": "The DFT code, with our own scripts for the modes and their slopes", "known_error": "In our only test on a metal, Sb, the slope was nearly twice the measured one, while in 14 insulators without moments, half of 62 measured slopes, all under 10 cm⁻¹ per GPa, were met within 0.4."}, "notes": ["A Grüneisen parameter is −d ln ν/d ln V, and a slope is that times the frequency over the bulk modulus, both at zero pressure and 0 K.", "In our tests, two codes' Grüneisen parameters differed by up to 0.15 for lines above 170 cm⁻¹, and mostly by up to 0.4 for those from 90 to 150, and none under 90 was compared. For a line near 90 cm⁻¹ that pressure softens fast, they were −5.9 and −4.4.", "The k-points can move a metal's low modes far: in our tests a denser mesh raised one by half in one metal, and made a large imaginary one real in another."], "caution": "Some of these results are doubtful; see the notes after them.", "values": {"highest_mode_slope_cm-1_per_GPa": 7.2, "highest_mode_gruneisen_parameter": 2.21, "least_gruneisen_parameter_of_modes_from_50_cm-1": -0.85, "modes": [{"frequency_cm-1": 82, "symmetry": "Eu", "allowed_in": "infrared", "gruneisen_parameter": 2.4, "slope_cm-1_per_GPa": 1.0, "kinetic_energy_and_motion": "Nb 61%, Ba 30%"}, {"frequency_cm-1": 84, "symmetry": "Eg", "allowed_in": "Raman", "gruneisen_parameter": 2.6, "slope_cm-1_per_GPa": 1.1, "kinetic_energy_and_motion": "Ba 95%"}, {"frequency_cm-1": 117, "symmetry": "A2u", "allowed_in": "infrared", "gruneisen_parameter": 2.9, "slope_cm-1_per_GPa": 1.8, "kinetic_energy_and_motion": "Ba 66%, Nb 26%"}, {"frequency_cm-1": 119, "symmetry": "A1g", "allowed_in": "Raman", "gruneisen_parameter": 2.2, "slope_cm-1_per_GPa": 1.3, "kinetic_energy_and_motion": "Ba 99%"}, {"frequency_cm-1": 125, "symmetry": "Eu", "allowed_in": "infrared", "gruneisen_parameter": 2.8, "slope_cm-1_per_GPa": 1.8, "kinetic_energy_and_motion": "Nb 45%, Ba 39%, O 16%"}, {"frequency_cm-1": 160, "symmetry": "Eg", "allowed_in": "Raman", "gruneisen_parameter": 1.2, "slope_cm-1_per_GPa": 1.0, "kinetic_energy_and_motion": "Nb 75%, O 20%"}, {"frequency_cm-1": 169, "symmetry": "Eu", "allowed_in": "infrared", "gruneisen_parameter": 2.6, "slope_cm-1_per_GPa": 2.3, "kinetic_energy_and_motion": "Nb 74%, O 26%"}, {"frequency_cm-1": 177, "symmetry": "A2u", "allowed_in": "infrared", "gruneisen_parameter": 2.8, "slope_cm-1_per_GPa": 2.6, "kinetic_energy_and_motion": "Nb 67%, O 30%"}, {"frequency_cm-1": 193, "symmetry": "Eu", "allowed_in": "infrared", "gruneisen_parameter": 1.62, "slope_cm-1_per_GPa": 1.6, "kinetic_energy_and_motion": "Nb 94%"}, {"frequency_cm-1": 202, "symmetry": "B2u", "allowed_in": "neither Raman nor infrared", "gruneisen_parameter": 0.68, "slope_cm-1_per_GPa": 0.7, "kinetic_energy_and_motion": "Nb 90%"}, {"frequency_cm-1": 232, "symmetry": "A1g", "allowed_in": "Raman", "gruneisen_parameter": 1.91, "slope_cm-1_per_GPa": 2.3, "kinetic_energy_and_motion": "Nb 95%"}, {"frequency_cm-1": 245, "symmetry": "Eu", "allowed_in": "infrared", "gruneisen_parameter": 3.15, "slope_cm-1_per_GPa": 4.0, "kinetic_energy_and_motion": "O 64%, Nb 36%"}, {"frequency_cm-1": 256, "symmetry": "A2u", "allowed_in": "infrared", "gruneisen_parameter": 1.8, "slope_cm-1_per_GPa": 2.4, "kinetic_energy_and_motion": "Nb 95%"}, {"frequency_cm-1": 297, "symmetry": "Eg", "allowed_in": "Raman", "gruneisen_parameter": 0.51, "slope_cm-1_per_GPa": 0.8, "kinetic_energy_and_motion": "O 97%"}, {"frequency_cm-1": 314, "symmetry": "A2u", "allowed_in": "infrared", "gruneisen_parameter": -0.85, "slope_cm-1_per_GPa": -1.4, "kinetic_energy_and_motion": "O 95%"}, {"frequency_cm-1": 314, "symmetry": "B2u", "allowed_in": "neither Raman nor infrared", "gruneisen_parameter": 0.85, "slope_cm-1_per_GPa": 1.4, "kinetic_energy_and_motion": "O 100%"}, {"frequency_cm-1": 324, "symmetry": "Eu", "allowed_in": "infrared", "gruneisen_parameter": 0.92, "slope_cm-1_per_GPa": 1.6, "kinetic_energy_and_motion": "O 89%"}, {"frequency_cm-1": 328, "symmetry": "Eg", "allowed_in": "Raman", "gruneisen_parameter": 0.59, "slope_cm-1_per_GPa": 1.0, "kinetic_energy_and_motion": "O 87%"}, {"frequency_cm-1": 336, "symmetry": "Eu", "allowed_in": "infrared", "gruneisen_parameter": 1.15, "slope_cm-1_per_GPa": 2.0, "kinetic_energy_and_motion": "O 88%"}, {"frequency_cm-1": 414, "symmetry": "A2u", "allowed_in": "infrared", "gruneisen_parameter": 0.61, "slope_cm-1_per_GPa": 1.3, "kinetic_energy_and_motion": "O 70%, Nb 30%"}, {"frequency_cm-1": 457, "symmetry": "Eu", "allowed_in": "infrared", "gruneisen_parameter": 1.82, "slope_cm-1_per_GPa": 4.3, "kinetic_energy_and_motion": "O 99%; stretches Nb–O"}, {"frequency_cm-1": 466, "symmetry": "B2u", "allowed_in": "neither Raman nor infrared", "gruneisen_parameter": 1.18, "slope_cm-1_per_GPa": 2.9, "kinetic_energy_and_motion": "O 90%; stretches Nb–O"}, {"frequency_cm-1": 494, "symmetry": "A2u", "allowed_in": "infrared", "gruneisen_parameter": 1.56, "slope_cm-1_per_GPa": 4.0, "kinetic_energy_and_motion": "O 88%; stretches Nb–O"}, {"frequency_cm-1": 502, "symmetry": "B1g", "allowed_in": "Raman", "gruneisen_parameter": 0.92, "slope_cm-1_per_GPa": 2.4, "kinetic_energy_and_motion": "O 100%; stretches Nb–O"}, {"frequency_cm-1": 505, "symmetry": "Eg", "allowed_in": "Raman", "gruneisen_parameter": 2.38, "slope_cm-1_per_GPa": 6.2, "kinetic_energy_and_motion": "O 94%; stretches Nb–O"}, {"frequency_cm-1": 509, "symmetry": "Eu", "allowed_in": "infrared", "gruneisen_parameter": 2.38, "slope_cm-1_per_GPa": 6.3, "kinetic_energy_and_motion": "O 93%; stretches Nb–O"}, {"frequency_cm-1": 525, "symmetry": "A1g", "allowed_in": "Raman", "gruneisen_parameter": 0.92, "slope_cm-1_per_GPa": 2.5, "kinetic_energy_and_motion": "O 96%; stretches Nb–O"}, {"frequency_cm-1": 538, "symmetry": "Eu", "allowed_in": "infrared", "gruneisen_parameter": 2.16, "slope_cm-1_per_GPa": 6.1, "kinetic_energy_and_motion": "O 93%; stretches Nb–O"}, {"frequency_cm-1": 572, "symmetry": "A2u", "allowed_in": "infrared", "gruneisen_parameter": 2.25, "slope_cm-1_per_GPa": 6.7, "kinetic_energy_and_motion": "O 88%; stretches Nb–O"}, {"frequency_cm-1": 626, "symmetry": "A1g", "allowed_in": "Raman", "gruneisen_parameter": 2.21, "slope_cm-1_per_GPa": 7.2, "kinetic_energy_and_motion": "O 100%; stretches Nb–O"}], "bulk_modulus_GPa": 192, "percent_change_of_axes_for_1_percent_of_volume": {"a": 0.29, "c": 0.41}}, "structure": {"cell": {"a": 4.179, "c": 12.246}, "sites": [["Ba", "2g", 0, 0, 0.1681], ["Nb", "1c", 0.5, 0.5, 0], ["Nb", "2e", 0, 0.5, 0.5], ["Nb", "2h", 0.5, 0.5, 0.337], ["O", "1b", 0, 0, 0.5], ["O", "2f", 0, 0.5, 0], ["O", "2h", 0.5, 0.5, 0.1606], ["O", "4i", 0, 0.5, 0.3273]], "relaxed_in": "r²SCAN", "starting_structure": "a measured one from the Crystallography Open Database"}, "ground_state": {"method": "r²SCAN", "program": "dft", "energy_above_hull_meV_per_atom": 0, "magnetic_order": "none"}, "notes_on_the_results": {"notes": ["If it's really a metal, free electrons largely hide the infrared lines.", "A separate calculation of its harmonic spectrum, by frozen waves, found no imaginary mode at its own wavevectors."]}, "run_times": {"this_property": ["r²SCAN relaxation in a fixed cell, 5 runs (16 atoms, 392 k-points): from 11 s (2 steps) to 29 s (5 steps) on 16 vCPUs (AMD EPYC), summing to 80 s.", "r²SCAN DFPT Γ-point phonons with their ground state, 3 runs (16 atoms, 392 k-points): 16 to 19 min each on 16 vCPUs (AMD EPYC), summing to 54 min.", "Together these used 15 vCPU-hours."]}}